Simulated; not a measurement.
{"formula": "TiTa2Nb", "space_group": "P4/mmm", "property": "plasma frequency and Fermi velocity", "method": {"name": "r²SCAN", "program": "The DFT code and BoltzTraP2 26.3.1", "known_error": "In our tests on 28 metals, its plasma frequencies missed the measured ones by 13% in the median and were mostly too high, most of all in the magnets Fe and FeSn, at 1.7 and 2.6 times the measured."}, "notes": ["BoltzTraP2 interpolated the bands from 12405 irreducible k-points. The sums over the Fermi surface are at 300 K, without spin–orbit coupling. The plasma frequency is Drude's, unscreened. All electrons are taken to have one mean free path λ, which isn't calculated. Correlations that make electrons heavier are left out.", "These are the figures of the magnetic order that is given, and can change much with that order.", "The remaining notes are on the crystal's structure and ground state.", "r²SCAN can give a metal moments that are too large, or that the real one lacks, and can choose the wrong order."], "caution": "The crystal's structure or ground state is in some doubt; see the notes after the results.", "values": {"plasma_frequency_eV": 5.81, "rms_fermi_velocity_1e5_m_per_s": 4.22, "resistivity_times_mean_free_path_1e-16_ohm_m2": 6.72, "lowest_plasma_frequency_eV": 5.44, "highest_plasma_frequency_eV": 6.49, "resistivity_times_mean_free_path_along_best_axis_1e-16_ohm_m2": 5.23, "resistivity_times_mean_free_path_along_worst_axis_1e-16_ohm_m2": 7.85}, "structure": {"cell": {"a": 4.649, "c": 3.29}, "sites": [["Ti", "1a", 0, 0, 0], ["Ta", "2e", 0, 0.5, 0.5], ["Nb", "1c", 0.5, 0.5, 0]], "relaxed_in": "r²SCAN", "starting_structure": "a calculated one from the Alexandria database"}, "ground_state": {"method": "r²SCAN", "program": "dft", "energy_above_hull_meV_per_atom": 58, "magnetic_order": "antiferromagnetic"}, "notes_on_the_results": {"notes": ["The plasma frequency is 5.44 eV in the ab plane and 6.49 along c, with a root mean square of 5.81. On their own k-mesh, these sums have 1.29 states per eV and atom at the Fermi level.", "The resistivity times λ is 7.85 × 10⁻¹⁶ Ω m² in the ab plane and 5.23 along c, with a harmonic mean of 6.72.", "The remaining notes are on the crystal's structure and ground state.", "In its magnetic order, a distortion strains the crystal by up to 0.4%, which is averaged out in the structure that is given."]}, "run_times": {"this_property": ["r²SCAN single point with band energies, 33 runs (8 atoms, 1,536 k-points, spin-polarised): from 32 s (bands at 244 k-points) to 69 s (bands at 737 k-points) on 16 vCPUs, summing to 27 min.", "BoltzTraP2, band interpolation and Boltzmann transport, 4 runs (8 atoms): from 7 s (20 bands, 96 irreducible k-points) to 29 s (22 bands, 1,658 irreducible k-points) on 4 vCPUs (AMD EPYC), summing to 61 s.", "BoltzTraP2, band interpolation and Boltzmann transport, 2 runs (8 atoms, 22 bands): 90 s (4,421 irreducible k-points) and 10 min (12,405 irreducible k-points) on 32 vCPUs (AMD EPYC).", "Together these used 14 vCPU-hours."]}}